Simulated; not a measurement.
{"formula": "Ag4HgGe2S7", "space_group": "Cc", "property": "lattice thermal conductivity", "of": {"temperature_K": 300}, "method": {"name": "the phonons' Boltzmann equation with three-phonon, four-phonon and isotope scattering, and wave-like tunnelling between branches, on forces from r²SCAN", "program": "The DFT code, phono3py 4.13 and FourPhonon 1.3, with our own scripts for the force constants", "known_error": "In our tests near 300 K, some in PBEsol, crystals that were too anharmonic for this method or had imaginary modes came out at 0.3 to 4 times the measured value."}, "notes": ["The crystal is taken as perfectly ordered, and any mixing of its elements on one kind of site, as in a solid solution, would usually lower the conductivity, and greatly if their masses differ widely.", "An element's sites are numbered in the order in which the structure lists them.", "Wavevectors q are in the reciprocal axes of the conventional cell.", "The values leave out spin–orbit coupling.", "The remaining notes are on the crystal's structure and ground state.", "r²SCAN puts Cu's and Ag's filled d levels too high, so such a compound's gap is typically 0.6 to 1.1 eV too narrow, and can close."], "caution": "Some of these results are doubtful; see the notes after them.", "values": {"conductivity_W_per_m_K": null}, "structure": {"cell": {"a": 17.621, "b": 6.818, "c": 10.585, "beta": 92.79}, "sites": [["Ag", "4a", 0, 0.1067, 0], ["Ag", "4a", 0.0644, 0.2815, 0.3645], ["Ag", "4a", 0.2144, 0.3136, 0.0716], ["Ag", "4a", 0.2775, 0.1711, 0.4555], ["Hg", "4a", 0.4293, 0.1648, 0.186], ["Ge", "4a", 0.1385, 0.179, 0.7119], ["Ge", "4a", 0.3487, 0.3291, 0.7844], ["S", "4a", 0.0495, 0.3299, 0.8215], ["S", "4a", 0.1074, 0.1254, 0.1683], ["S", "4a", 0.1638, 0.3384, 0.5404], ["S", "4a", 0.2439, 0.1703, 0.8556], ["S", "4a", 0.3147, 0.3594, 0.2522], ["S", "4a", 0.3902, 0.1855, 0.6122], ["S", "4a", 0.4342, 0.2882, 0.9418]], "relaxed_in": "r²SCAN", "starting_structure": "a calculated one from the Materials Project"}, "ground_state": {"method": "r²SCAN", "program": "dft", "energy_above_hull_meV_per_atom": 3, "magnetic_order": "none"}, "notes_on_the_results": {"notes": ["The conductivity isn't settled, since at 300 K the calculated widths of its phonons are on average 15.7% of their frequencies, counting none as over 100%, and we trust this perturbation theory only up to 8%. Without four-phonon scattering, whose calculated rates are unsure once they are so high, the mean width would be 8.4%. The fitted force constants give no imaginary phonon.", "The solution itself came to 0.23 W/(m K), as a mean over directions. That and the figures below may be far off, and count as no values. In our tests, crystals that were too anharmonic mostly came out at 0.4 to 0.9 times their measured conductivities, but CuI at 4 times. The force constants were fitted to the forces in 142 randomly displaced supercells, with Born charges found by perturbation theory with r²SCAN.", "By direction, the solution came to 0.25 W/(m K) along a, 0.20 along b and 0.23 along c, and its principal values are 0.20, 0.23 and 0.26. The lowest lies along b.", "The heat capacity is 1.68 MJ/(m³ K). In displacements as large as classical thermal motion's, the cubic forces are 23% of the harmonic ones. The strongest bonds set that figure, which says little of a loosely held atom. Over all the modes, most of which carry little heat, the phonons' widths are on average 15.7% of their frequencies, and would be 8.4% without four-phonon scattering. Four-phonon collisions make 36% of the scattering of those that carry the heat.", "Half of the heat is carried by phonons below 20 cm⁻¹, and nine tenths below 258, in a spectrum that reaches 422 and whose widest gap runs from 276 to 301. Half is carried by free paths of over 1.5 nm, in modes that hold 0.33% of the heat capacity. Half is carried by phonons that are faster than 1.1 km/s, and half by those that live longer than 1.5 ps. These medians follow whichever modes still carry the heat, so more scattering can raise them.", "By frequency, in steps of 50 cm⁻¹ from zero, the shares of the heat are 68, 8, 8, 2, 3, 1, 3 and 4%, with 2% above 400. By branch, counted from the lowest at each wavevector, the first 6 carry 21, 31, 4, 2, 1 and 1%, and the other 78 together 41%.", "These are the 8 modes with the largest shares of the heat on this mesh of 210 wavevectors, each with its number of equivalent wavevectors, its frequency, speed and lifetime, and their joint share: branch 2 at q = (0, 0, 1/5), ×2, 12 cm⁻¹, 1.9 km/s, 11 ps, 11.6%; branch 2 at q = (1/3, 0, −1/5), ×2, 15 cm⁻¹, 1.6 km/s, 7.9 ps, 5.0%; branch 1 at q = (1/3, 0, 0), ×2, 9 cm⁻¹, 1.4 km/s, 8.7 ps, 4.6%; branch 1 at q = (0, 0, 1/5), ×2, 10 cm⁻¹, 1.5 km/s, 6.1 ps, 3.8%; branch 2 at q = (1/3, 0, 1/5), ×2, 14 cm⁻¹, 1.3 km/s, 7.0 ps, 2.9%; branch 1 at q = (1/3, 0, 1/5), ×2, 13 cm⁻¹, 1.2 km/s, 7.3 ps, 2.5%; branch 2 at q = (1/3, 0, 0), ×2, 11 cm⁻¹, 1.6 km/s, 3.3 ps, 2.4%; branch 2 at q = (1/3, 1/7, 0), ×4, 15 cm⁻¹, 1.4 km/s, 2.3 ps, 2.2%. The modes nearest Γ also stand for the longer waves that the mesh misses, so their shares, and those of the lowest frequencies, depend on the mesh. The four-phonon rates are sampled at random, so the lifetime and share of a mode that is scattered mostly that way can be far off.", "It would be 15% higher without four-phonon scattering, the same with one isotope of each element, and the same by relaxation times. Tunnelling between modes gives 83% of it, or 0.19 W/(m K), which is left out of the shares of the heat above. Our own correction for the longest sound waves, which phono3py's mesh samples poorly, gives 3% of the conductivity. In grains of 100 nm, whose walls scatter every phonon, it is 0.23 W/(m K), or 100% as much. That includes 0.19 W/(m K) of tunnelling, which was calculated again with the walls' scattering added to the modes' widths. Of the heat in those grains, tunnelling aside, half is carried below 21 cm⁻¹ and nine tenths below 271, and the lowest three branches carry 53%. With tunnelling, the conductivity within such a grain is 0.24 W/(m K) along a, 0.20 along b and 0.23 along c. Tunnelling isn't calculated again for the mean values without four-phonon scattering and with one isotope of each element, but is held at 0.19 W/(m K).", "By the fitted force constants, the lowest optical mode at Γ is 23 cm⁻¹, with 57% of its kinetic energy on Ag (19% on Ag2 and 16% on Ag1), 29% on Hg and 13% on S; and the lowest mode of the waves that double the cell, at the zone-boundary point q = (1, 0, 0), is 18 cm⁻¹, with 58% of its kinetic energy on Hg and 32% on Ag (19% on Ag2). Under 40 cm⁻¹ the fit can be off by tens of cm⁻¹, and can hide a weak instability. A mode can be low because its atoms are heavy, so these shares needn't show which atom is held most loosely.", "At 300 K its phonons are strongly damped. Heat then also shifts their frequencies, which is left out, and can change the value by a third or more.", "A separate calculation of its harmonic spectrum, by frozen waves, found no imaginary mode at its own wavevectors."]}, "run_times": {"this_property": ["Drawing of randomly displaced supercells: 3 s on 4 vCPUs (AMD EPYC).", "r²SCAN single point, 146 runs: from 14 s (84 atoms, 4 k-points) to 87 s (140 atoms, 4 k-points) on 16 vCPUs, summing to 82 min.", "r²SCAN DFPT permittivity and Born charges with their ground state (28 atoms, 45 k-points, 144-point k-mesh for the density and further k-points of its own for the field's response): 8.1 min on 16 vCPUs (AMD EPYC).", "phono3py and FourPhonon, phonon Boltzmann transport with three-phonon scattering and randomly sampled four-phonon processes, after a fit of force constants to given forces (28 atoms, 210 three-phonon q-points): 20 min on 32 vCPUs (Intel Xeon).", "Together these used 35 vCPU-hours."]}}